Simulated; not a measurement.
{"series": "A free film of wurtzite (P6₃mc) AlN with (0001) faces, in a 2×2 cell, at its crystal's own lattice, with 3 × (OH⁻ added on the polarisation's positive face and H⁺ added on its negative one) in the cell", "what_changes": "the thickness", "about": "These values are gathered from the members' own records, and the series may have further members that aren't given here. A pair of members is compared in the methods that have both. The methods disagree on it if two put it in opposite orders, each by more than any stated margin, and it's otherwise too close to tell if one is within that margin. Signs are counted likewise. A percentage is null where the mean size is within the margin. Agreement between methods doesn't show that they're right.", "quantities": [{"quantity": "the mean surface energy of its two faces, against free H2O at 0 K, in J/m²", "methods_and_checks": ["Single points, in VASP unless another code is named, on r²SCAN+rVV10 structures that the learned potential PET-MAD searched, at 0 K with static nuclei. One-shot HSE06 is HSE06's energy and levels on r²SCAN+rVV10's orbitals, without self-consistency. It hasn't been checked against measurements. A search with twice the effort, from another seed, found a lower form, by over 0.02 J/m², in 3 of 34 films with an ending or moved ions that keep their phase. The largest gain was 0.09 J/m², or 8% of their mean surface energy. The records give the forms so found, but a film with no such start may have missed as much."], "members": [{"member": "2 layers", "note": "A film that we count as having left this phase is 0.31 J/m² lower in r²SCAN+rVV10. Any faces with which it leaves its phase are passed over, so its faces needn't be those that it has at other thicknesses. Its polar shift is only rough, and can be off by up to 40% of the crystal's. It's taken from its middle cations' bonded anions alone, as the film is too thin or too rearranged for their whole cages.", "r²SCAN+rVV10": 0.144, "r²SCAN": 0.049, "PBEsol": 0.068, "LDA": -0.046, "one-shot HSE06": 0.111, "HSE06": 0.106}, {"member": "3 layers", "r²SCAN+rVV10": -0.079, "r²SCAN": -0.179, "PBEsol": -0.136, "LDA": -0.259, "one-shot HSE06": -0.065, "HSE06": -0.07}, {"member": "4 layers", "r²SCAN+rVV10": -0.073, "r²SCAN": -0.176, "PBEsol": -0.138, "LDA": -0.267, "one-shot HSE06": -0.057, "HSE06": -0.062}, {"member": "6 layers", "note": "The bare film that its change counts from is only metastable, 0.69 J/m² over one that has left the phase, in r²SCAN+rVV10.", "r²SCAN+rVV10": -0.043, "r²SCAN": -0.151, "PBEsol": -0.11, "LDA": -0.228, "one-shot HSE06": -0.037, "HSE06": -0.042}, {"member": "7 layers", "note": "The bare film that its change counts from is only metastable, 0.32 J/m² over one that has left the phase, in r²SCAN+rVV10.", "r²SCAN+rVV10": -0.037, "r²SCAN": -0.145, "PBEsol": -0.105, "LDA": -0.22, "one-shot HSE06": -0.03}, {"member": "10 layers", "r²SCAN+rVV10": -0.018, "r²SCAN": -0.128, "PBEsol": -0.089, "LDA": -0.201, "one-shot HSE06": -0.014}], "agreement": {"margin": 0.02, "all methods": {"on_each_member's_sign": {"agree": 4, "disagree": 1, "too_close_to_tell": 1}, "on_each_pair's_order": {"agree": 11, "disagree": 0, "too_close_to_tell": 4}}, "r²SCAN against r²SCAN+rVV10": {"on_each_member's_sign": {"agree": 5, "disagree": 0, "too_close_to_tell": 1}, "on_each_pair's_order": {"agree": 12, "disagree": 0, "too_close_to_tell": 3}, "mean_difference": -0.104, "mean_absolute_difference_as_percent_of_the_mean_size": 158.4, "mean_absolute_difference_in_changes_between_members_as_percent_of_their_mean_size": 8.1}, "PBEsol against r²SCAN+rVV10": {"on_each_member's_sign": {"agree": 5, "disagree": 0, "too_close_to_tell": 1}, "on_each_pair's_order": {"agree": 12, "disagree": 0, "too_close_to_tell": 3}, "mean_difference": -0.0673, "mean_absolute_difference_as_percent_of_the_mean_size": 102.5, "mean_absolute_difference_in_changes_between_members_as_percent_of_their_mean_size": 8.9}, "LDA against r²SCAN+rVV10": {"on_each_member's_sign": {"agree": 4, "disagree": 1, "too_close_to_tell": 1}, "on_each_pair's_order": {"agree": 12, "disagree": 0, "too_close_to_tell": 3}, "mean_difference": -0.186, "mean_absolute_difference_as_percent_of_the_mean_size": 283.0, "mean_absolute_difference_in_changes_between_members_as_percent_of_their_mean_size": 7.2}, "one-shot HSE06 against r²SCAN+rVV10": {"on_each_member's_sign": {"agree": 5, "disagree": 0, "too_close_to_tell": 1}, "on_each_pair's_order": {"agree": 11, "disagree": 0, "too_close_to_tell": 4}, "mean_difference": 0.00233, "mean_absolute_difference_as_percent_of_the_mean_size": 20.3, "mean_absolute_difference_in_changes_between_members_as_percent_of_their_mean_size": 21.5}, "HSE06 against r²SCAN+rVV10": {"on_each_member's_sign": {"agree": 4, "disagree": 0}, "on_each_pair's_order": {"agree": 4, "disagree": 0, "too_close_to_tell": 2}, "mean_difference": -0.00425, "mean_absolute_difference_as_percent_of_the_mean_size": 17.4, "mean_absolute_difference_in_changes_between_members_as_percent_of_their_mean_size": 22.2}}}, {"quantity": "the film's energy over the compound's usual crystal, against free H2O at 0 K, in meV per cation", "methods_and_checks": ["Single points, in VASP unless another code is named, on r²SCAN+rVV10 structures that the learned potential PET-MAD searched, at 0 K with static nuclei. One-shot HSE06 is HSE06's energy and levels on r²SCAN+rVV10's orbitals, without self-consistency. It hasn't been checked against measurements. A search with twice the effort, from another seed, found a lower form, by over 0.02 J/m², in 3 of 34 films with an ending or moved ions that keep their phase. The largest gain was 0.09 J/m², or 8% of their mean surface energy. The records give the forms so found, but a film with no such start may have missed as much."], "members": [{"member": "2 layers", "note": "A film that we count as having left this phase is 0.31 J/m² lower in r²SCAN+rVV10. Any faces with which it leaves its phase are passed over, so its faces needn't be those that it has at other thicknesses. Its polar shift is only rough, and can be off by up to 40% of the crystal's. It's taken from its middle cations' bonded anions alone, as the film is too thin or too rearranged for their whole cages.", "r²SCAN+rVV10": 74.8, "r²SCAN": 25.3, "PBEsol": 35.2, "LDA": -23.9, "one-shot HSE06": 57.6, "HSE06": 55.2}, {"member": "3 layers", "r²SCAN+rVV10": -27.3, "r²SCAN": -62.0, "PBEsol": -47.2, "LDA": -89.8, "one-shot HSE06": -22.6, "HSE06": -24.1}, {"member": "4 layers", "r²SCAN+rVV10": -19.0, "r²SCAN": -45.9, "PBEsol": -35.8, "LDA": -69.5, "one-shot HSE06": -14.9, "HSE06": -16.1}, {"member": "6 layers", "note": "The bare film that its change counts from is only metastable, 0.69 J/m² over one that has left the phase, in r²SCAN+rVV10.", "r²SCAN+rVV10": -7.5, "r²SCAN": -26.1, "PBEsol": -19.1, "LDA": -39.6, "one-shot HSE06": -6.5, "HSE06": -7.2}, {"member": "7 layers", "note": "The bare film that its change counts from is only metastable, 0.32 J/m² over one that has left the phase, in r²SCAN+rVV10.", "r²SCAN+rVV10": -5.4, "r²SCAN": -21.6, "PBEsol": -15.7, "LDA": -32.8, "one-shot HSE06": -4.5}, {"member": "10 layers", "r²SCAN+rVV10": -1.9, "r²SCAN": -13.3, "PBEsol": -9.3, "LDA": -20.9, "one-shot HSE06": -1.5}], "agreement": {"margin": 3.0, "all methods": {"on_each_member's_sign": {"agree": 4, "disagree": 1, "too_close_to_tell": 1}, "on_each_pair's_order": {"agree": 12, "disagree": 0, "too_close_to_tell": 3}}, "r²SCAN against r²SCAN+rVV10": {"on_each_member's_sign": {"agree": 5, "disagree": 0, "too_close_to_tell": 1}, "on_each_pair's_order": {"agree": 14, "disagree": 0, "too_close_to_tell": 1}, "mean_difference": -26.2, "mean_absolute_difference_as_percent_of_the_mean_size": 115.7, "mean_absolute_difference_in_changes_between_members_as_percent_of_their_mean_size": 45.1}, "PBEsol against r²SCAN+rVV10": {"on_each_member's_sign": {"agree": 5, "disagree": 0, "too_close_to_tell": 1}, "on_each_pair's_order": {"agree": 14, "disagree": 0, "too_close_to_tell": 1}, "mean_difference": -17.6, "mean_absolute_difference_as_percent_of_the_mean_size": 77.7, "mean_absolute_difference_in_changes_between_members_as_percent_of_their_mean_size": 34.6}, "LDA against r²SCAN+rVV10": {"on_each_member's_sign": {"agree": 4, "disagree": 1, "too_close_to_tell": 1}, "on_each_pair's_order": {"agree": 13, "disagree": 0, "too_close_to_tell": 2}, "mean_difference": -48.4, "mean_absolute_difference_as_percent_of_the_mean_size": 213.5, "mean_absolute_difference_in_changes_between_members_as_percent_of_their_mean_size": 92.6}, "one-shot HSE06 against r²SCAN+rVV10": {"on_each_member's_sign": {"agree": 5, "disagree": 0, "too_close_to_tell": 1}, "on_each_pair's_order": {"agree": 13, "disagree": 0, "too_close_to_tell": 2}, "mean_difference": -1.02, "mean_absolute_difference_as_percent_of_the_mean_size": 20.8, "mean_absolute_difference_in_changes_between_members_as_percent_of_their_mean_size": 21.4}, "HSE06 against r²SCAN+rVV10": {"on_each_member's_sign": {"agree": 4, "disagree": 0}, "on_each_pair's_order": {"agree": 6, "disagree": 0}, "mean_difference": -3.3, "mean_absolute_difference_as_percent_of_the_mean_size": 20.2, "mean_absolute_difference_in_changes_between_members_as_percent_of_their_mean_size": 22.3}}}, {"quantity": "the film's gap, in eV", "methods_and_checks": ["Single points, in VASP unless another code is named, on r²SCAN+rVV10 structures that the learned potential PET-MAD searched, at 0 K with static nuclei. One-shot HSE06 is HSE06's energy and levels on r²SCAN+rVV10's orbitals, without self-consistency. The crystals' ionisation energies in HSE06, one-shot or self-consistent, against 9 from photoemission on oxides and GaN: 7% off on average (our mark is 10%), and 3 are too large in size; the changes between them are 71% off (mark 50%), and 24 of 27 go the right way. This missed our marks. A search with twice the effort, from another seed, found a lower form, by over 0.02 J/m², in 3 of 34 films with an ending or moved ions that keep their phase. The largest gain was 0.09 J/m², or 8% of their mean surface energy. The records give the forms so found, but a film with no such start may have missed as much. With hydrogen on the faces, the levels depend on which of several nearly tied arrangements is lowest. In 33 of our first 94 watered films with several forms, those within 0.1 eV of each other differed by over 0.5 eV in the vacuum's step, and by up to 1.9 eV, or 30% of an ionisation energy. One-shot gaps are wider than self-consistent ones by 10% in TiO2, 32% in CeO2, and within 5% of them in our other compounds that had both."], "members": [{"member": "2 layers", "note": "A film that we count as having left this phase is 0.31 J/m² lower in r²SCAN+rVV10. Any faces with which it leaves its phase are passed over, so its faces needn't be those that it has at other thicknesses. Its polar shift is only rough, and can be off by up to 40% of the crystal's. It's taken from its middle cations' bonded anions alone, as the film is too thin or too rearranged for their whole cages.", "r²SCAN+rVV10": 3.35, "one-shot HSE06": 3.96, "HSE06": 3.89}, {"member": "3 layers", "r²SCAN+rVV10": 3.3, "one-shot HSE06": 4.0, "HSE06": 3.92}, {"member": "4 layers", "r²SCAN+rVV10": 2.8, "one-shot HSE06": 3.41, "HSE06": 3.35}, {"member": "6 layers", "note": "The bare film that its change counts from is only metastable, 0.69 J/m² over one that has left the phase, in r²SCAN+rVV10.", "r²SCAN+rVV10": 2.98, "one-shot HSE06": 3.59, "HSE06": 3.52}, {"member": "7 layers", "note": "The bare film that its change counts from is only metastable, 0.32 J/m² over one that has left the phase, in r²SCAN+rVV10.", "r²SCAN+rVV10": 2.7, "one-shot HSE06": 3.32}, {"member": "10 layers", "r²SCAN+rVV10": 1.85, "one-shot HSE06": 2.46}], "agreement": {"margin": 0.05, "all methods": {"on_each_member's_sign": {"agree": 6, "disagree": 0}, "on_each_pair's_order": {"agree": 14, "disagree": 0, "too_close_to_tell": 1}}, "one-shot HSE06 against r²SCAN+rVV10": {"on_each_member's_sign": {"agree": 6, "disagree": 0}, "on_each_pair's_order": {"agree": 14, "disagree": 0, "too_close_to_tell": 1}, "mean_difference": 0.627, "mean_absolute_difference_as_percent_of_the_mean_size": 22.1, "mean_absolute_difference_in_changes_between_members_as_percent_of_their_mean_size": 5.1}, "HSE06 against r²SCAN+rVV10": {"on_each_member's_sign": {"agree": 4, "disagree": 0}, "on_each_pair's_order": {"agree": 5, "disagree": 0, "too_close_to_tell": 1}, "mean_difference": 0.563, "mean_absolute_difference_as_percent_of_the_mean_size": 18.1, "mean_absolute_difference_in_changes_between_members_as_percent_of_their_mean_size": 12.7}}}, {"quantity": "the crystal's ionisation energy through the film's faces, as their mean, in eV", "methods_and_checks": ["Single points, in VASP unless another code is named, on r²SCAN+rVV10 structures that the learned potential PET-MAD searched, at 0 K with static nuclei. One-shot HSE06 is HSE06's energy and levels on r²SCAN+rVV10's orbitals, without self-consistency. The crystals' ionisation energies in HSE06, one-shot or self-consistent, against 9 from photoemission on oxides and GaN: 7% off on average (our mark is 10%), and 3 are too large in size; the changes between them are 71% off (mark 50%), and 24 of 27 go the right way. This missed our marks. A search with twice the effort, from another seed, found a lower form, by over 0.02 J/m², in 3 of 34 films with an ending or moved ions that keep their phase. The largest gain was 0.09 J/m², or 8% of their mean surface energy. The records give the forms so found, but a film with no such start may have missed as much. With hydrogen on the faces, the levels depend on which of several nearly tied arrangements is lowest. In 33 of our first 94 watered films with several forms, those within 0.1 eV of each other differed by over 0.5 eV in the vacuum's step, and by up to 1.9 eV, or 30% of an ionisation energy. One-shot gaps are wider than self-consistent ones by 10% in TiO2, 32% in CeO2, and within 5% of them in our other compounds that had both."], "members": [{"member": "2 layers", "note": "A film that we count as having left this phase is 0.31 J/m² lower in r²SCAN+rVV10. Any faces with which it leaves its phase are passed over, so its faces needn't be those that it has at other thicknesses. Its polar shift is only rough, and can be off by up to 40% of the crystal's. It's taken from its middle cations' bonded anions alone, as the film is too thin or too rearranged for their whole cages.", "r²SCAN+rVV10": 5.9, "one-shot HSE06": 6.47, "HSE06": 6.43}, {"member": "3 layers", "r²SCAN+rVV10": 5.06, "one-shot HSE06": 5.62, "HSE06": 5.53}, {"member": "4 layers", "r²SCAN+rVV10": 5.12, "one-shot HSE06": 5.68, "HSE06": 5.58}, {"member": "6 layers", "note": "The bare film that its change counts from is only metastable, 0.69 J/m² over one that has left the phase, in r²SCAN+rVV10.", "r²SCAN+rVV10": 5.06, "one-shot HSE06": 5.62, "HSE06": 5.53}, {"member": "7 layers", "note": "The bare film that its change counts from is only metastable, 0.32 J/m² over one that has left the phase, in r²SCAN+rVV10.", "r²SCAN+rVV10": 5.06, "one-shot HSE06": 5.63}, {"member": "10 layers", "r²SCAN+rVV10": 5.06, "one-shot HSE06": 5.63}], "agreement": {"margin": 0.05, "all methods": {"on_each_member's_sign": {"agree": 6, "disagree": 0}, "on_each_pair's_order": {"agree": 5, "disagree": 0, "too_close_to_tell": 10}}, "one-shot HSE06 against r²SCAN+rVV10": {"on_each_member's_sign": {"agree": 6, "disagree": 0}, "on_each_pair's_order": {"agree": 7, "disagree": 0, "too_close_to_tell": 8}, "mean_difference": 0.565, "mean_absolute_difference_as_percent_of_the_mean_size": 10.8, "mean_absolute_difference_in_changes_between_members_as_percent_of_their_mean_size": 2.1}, "HSE06 against r²SCAN+rVV10": {"on_each_member's_sign": {"agree": 4, "disagree": 0}, "on_each_pair's_order": {"agree": 3, "disagree": 0, "too_close_to_tell": 3}, "mean_difference": 0.483, "mean_absolute_difference_as_percent_of_the_mean_size": 9.1, "mean_absolute_difference_in_changes_between_members_as_percent_of_their_mean_size": 8.1}}}, {"quantity": "the mean surface stress, in N/m", "methods_and_checks": ["Single points, in VASP unless another code is named, on r²SCAN+rVV10 structures that the learned potential PET-MAD searched, at 0 K with static nuclei. One-shot HSE06 is HSE06's energy and levels on r²SCAN+rVV10's orbitals, without self-consistency. It hasn't been checked against measurements. A search with twice the effort, from another seed, found a lower form, by over 0.02 J/m², in 3 of 34 films with an ending or moved ions that keep their phase. The largest gain was 0.09 J/m², or 8% of their mean surface energy. The records give the forms so found, but a film with no such start may have missed as much."], "members": [{"member": "2 layers", "note": "A film that we count as having left this phase is 0.31 J/m² lower in r²SCAN+rVV10. Any faces with which it leaves its phase are passed over, so its faces needn't be those that it has at other thicknesses. Its polar shift is only rough, and can be off by up to 40% of the crystal's. It's taken from its middle cations' bonded anions alone, as the film is too thin or too rearranged for their whole cages.", "r²SCAN+rVV10": 0.72}, {"member": "3 layers", "r²SCAN+rVV10": 2.44}, {"member": "4 layers", "r²SCAN+rVV10": 2.85}, {"member": "6 layers", "note": "The bare film that its change counts from is only metastable, 0.69 J/m² over one that has left the phase, in r²SCAN+rVV10.", "r²SCAN+rVV10": 2.84}, {"member": "7 layers", "note": "The bare film that its change counts from is only metastable, 0.32 J/m² over one that has left the phase, in r²SCAN+rVV10.", "r²SCAN+rVV10": 2.98}, {"member": "10 layers", "r²SCAN+rVV10": 3.34}]}, {"quantity": "the vacuum's level beside the polarisation's negative face, over that beside its positive one, in eV", "methods_and_checks": ["Single points, in VASP unless another code is named, on r²SCAN+rVV10 structures that the learned potential PET-MAD searched, at 0 K with static nuclei. One-shot HSE06 is HSE06's energy and levels on r²SCAN+rVV10's orbitals, without self-consistency. It hasn't been checked against measurements. A search with twice the effort, from another seed, found a lower form, by over 0.02 J/m², in 3 of 34 films with an ending or moved ions that keep their phase. The largest gain was 0.09 J/m², or 8% of their mean surface energy. The records give the forms so found, but a film with no such start may have missed as much. With hydrogen on the faces, the levels depend on which of several nearly tied arrangements is lowest. In 33 of our first 94 watered films with several forms, those within 0.1 eV of each other differed by over 0.5 eV in the vacuum's step, and by up to 1.9 eV, or 30% of an ionisation energy."], "members": [{"member": "2 layers", "note": "A film that we count as having left this phase is 0.31 J/m² lower in r²SCAN+rVV10. Any faces with which it leaves its phase are passed over, so its faces needn't be those that it has at other thicknesses. Its polar shift is only rough, and can be off by up to 40% of the crystal's. It's taken from its middle cations' bonded anions alone, as the film is too thin or too rearranged for their whole cages.", "r²SCAN+rVV10": -2.13, "r²SCAN": -2.14, "PBEsol": -2.09, "LDA": -2.11}, {"member": "3 layers", "r²SCAN+rVV10": -0.84, "r²SCAN": -0.85, "PBEsol": -0.83, "LDA": -0.83}, {"member": "4 layers", "r²SCAN+rVV10": -1.23, "r²SCAN": -1.24, "PBEsol": -1.17, "LDA": -1.15}, {"member": "6 layers", "note": "The bare film that its change counts from is only metastable, 0.69 J/m² over one that has left the phase, in r²SCAN+rVV10.", "r²SCAN+rVV10": -1.6, "r²SCAN": -1.61, "PBEsol": -1.56, "LDA": -1.55}, {"member": "7 layers", "note": "The bare film that its change counts from is only metastable, 0.32 J/m² over one that has left the phase, in r²SCAN+rVV10.", "r²SCAN+rVV10": -1.87, "r²SCAN": -1.88, "PBEsol": -1.82, "LDA": -1.81}, {"member": "10 layers", "r²SCAN+rVV10": -2.73, "r²SCAN": -2.74, "PBEsol": -2.64, "LDA": -2.62}], "agreement": {"margin": 0.05, "all methods": {"on_each_member's_sign": {"agree": 6, "disagree": 0}, "on_each_pair's_order": {"agree": 15, "disagree": 0}}, "r²SCAN against r²SCAN+rVV10": {"on_each_member's_sign": {"agree": 6, "disagree": 0}, "on_each_pair's_order": {"agree": 15, "disagree": 0}, "mean_difference": -0.01, "mean_absolute_difference_as_percent_of_the_mean_size": 0.6, "mean_absolute_difference_in_changes_between_members_as_percent_of_their_mean_size": 0.0}, "PBEsol against r²SCAN+rVV10": {"on_each_member's_sign": {"agree": 6, "disagree": 0}, "on_each_pair's_order": {"agree": 15, "disagree": 0}, "mean_difference": 0.0483, "mean_absolute_difference_as_percent_of_the_mean_size": 2.8, "mean_absolute_difference_in_changes_between_members_as_percent_of_their_mean_size": 3.8}, "LDA against r²SCAN+rVV10": {"on_each_member's_sign": {"agree": 6, "disagree": 0}, "on_each_pair's_order": {"agree": 15, "disagree": 0}, "mean_difference": 0.055, "mean_absolute_difference_as_percent_of_the_mean_size": 3.2, "mean_absolute_difference_in_changes_between_members_as_percent_of_their_mean_size": 5.6}}}, {"quantity": "the polar shift in the film's middle, as a percentage of the crystal's", "methods_and_checks": ["Single points, in VASP unless another code is named, on r²SCAN+rVV10 structures that the learned potential PET-MAD searched, at 0 K with static nuclei. One-shot HSE06 is HSE06's energy and levels on r²SCAN+rVV10's orbitals, without self-consistency. It hasn't been checked against measurements. A search with twice the effort, from another seed, found a lower form, by over 0.02 J/m², in 3 of 34 films with an ending or moved ions that keep their phase. The largest gain was 0.09 J/m², or 8% of their mean surface energy. The records give the forms so found, but a film with no such start may have missed as much. With hydrogen on the faces, the levels depend on which of several nearly tied arrangements is lowest. In 33 of our first 94 watered films with several forms, those within 0.1 eV of each other differed by over 0.5 eV in the vacuum's step, and by up to 1.9 eV, or 30% of an ionisation energy."], "members": [{"member": "2 layers", "note": "A film that we count as having left this phase is 0.31 J/m² lower in r²SCAN+rVV10. Any faces with which it leaves its phase are passed over, so its faces needn't be those that it has at other thicknesses. Its polar shift is only rough, and can be off by up to 40% of the crystal's. It's taken from its middle cations' bonded anions alone, as the film is too thin or too rearranged for their whole cages."}, {"member": "3 layers", "r²SCAN+rVV10": 104.0}, {"member": "4 layers", "r²SCAN+rVV10": 105.0}, {"member": "6 layers", "note": "The bare film that its change counts from is only metastable, 0.69 J/m² over one that has left the phase, in r²SCAN+rVV10.", "r²SCAN+rVV10": 105.0}, {"member": "7 layers", "note": "The bare film that its change counts from is only metastable, 0.32 J/m² over one that has left the phase, in r²SCAN+rVV10.", "r²SCAN+rVV10": 105.0}, {"member": "10 layers", "r²SCAN+rVV10": 105.0}]}, {"quantity": "the energy of the change from the bare film, against free H2O at 0 K, in eV for each pair of charges", "methods_and_checks": ["Single points, in VASP unless another code is named, on r²SCAN+rVV10 structures that the learned potential PET-MAD searched, at 0 K with static nuclei. One-shot HSE06 is HSE06's energy and levels on r²SCAN+rVV10's orbitals, without self-consistency. It hasn't been checked against measurements. A search with twice the effort, from another seed, found a lower form, by over 0.02 J/m², in 3 of 34 films with an ending or moved ions that keep their phase. The largest gain was 0.09 J/m², or 8% of their mean surface energy. The records give the forms so found, but a film with no such start may have missed as much."], "members": [{"member": "6 layers", "note": "The bare film that its change counts from is only metastable, 0.69 J/m² over one that has left the phase, in r²SCAN+rVV10.", "r²SCAN+rVV10": -5.61, "r²SCAN": -5.521, "PBEsol": -5.161, "LDA": -5.462}, {"member": "7 layers", "note": "The bare film that its change counts from is only metastable, 0.32 J/m² over one that has left the phase, in r²SCAN+rVV10.", "r²SCAN+rVV10": -5.67, "r²SCAN": -5.583, "PBEsol": -5.219, "LDA": -5.514}, {"member": "10 layers", "r²SCAN+rVV10": -5.78, "r²SCAN": -5.692, "PBEsol": -5.31, "LDA": -5.624}], "agreement": {"margin": 0.03, "all methods": {"on_each_member's_sign": {"agree": 3, "disagree": 0}, "on_each_pair's_order": {"agree": 3, "disagree": 0}}, "r²SCAN against r²SCAN+rVV10": {"on_each_member's_sign": {"agree": 3, "disagree": 0}, "on_each_pair's_order": {"agree": 3, "disagree": 0}, "mean_difference": 0.088, "mean_absolute_difference_as_percent_of_the_mean_size": 1.5, "mean_absolute_difference_in_changes_between_members_as_percent_of_their_mean_size": 1.2}, "PBEsol against r²SCAN+rVV10": {"on_each_member's_sign": {"agree": 3, "disagree": 0}, "on_each_pair's_order": {"agree": 3, "disagree": 0}, "mean_difference": 0.457, "mean_absolute_difference_as_percent_of_the_mean_size": 8.0, "mean_absolute_difference_in_changes_between_members_as_percent_of_their_mean_size": 12.4}, "LDA against r²SCAN+rVV10": {"on_each_member's_sign": {"agree": 3, "disagree": 0}, "on_each_pair's_order": {"agree": 3, "disagree": 0}, "mean_difference": 0.153, "mean_absolute_difference_as_percent_of_the_mean_size": 2.7, "mean_absolute_difference_in_changes_between_members_as_percent_of_their_mean_size": 4.7}}}]}